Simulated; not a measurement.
{"film": "amorphous Ga–Zn oxide (Ga:Zn = 1:1)", "defect": "one added H", "method": "Plane-wave PAW DFT in VASP 6.6.1, with the potentials In_d, Ga_d_GW, Zn, O and H, at 450 eV, in a periodic amorphous cell of about 72 metal atoms, made self-consistent at the one k-point (¼, ¼, ¼). Each run begins with a rough one in PBEsol, which in a charged cell gives a BRMIX warning, as it starts from neutral atoms. Every run is a single point at a structure that r²SCAN relaxed in our DFT code, in a cell that a learned potential had quenched. A defect's structure is a minimum from a search about one site. It needn't be the lowest there, nor its charge the stable one. The cell has one defect for about 100 O, and a uniform background cancels any charge. Its O are matched to the perfect film's by the least movement, which also names any vacant site, and a distance from the defect is from the nearest of that site and its H. r²SCAN and LAK are meta-GGAs, and HSE06 is a screened hybrid. A quadrupole coupling, as NMR sees it, is C_Q = eQV_zz/h, where V_zz is the largest principal value in size of the electric field gradient at the nucleus, with the atoms at rest and no spin. η is that tensor's asymmetry, from 0 to 1, and near 1 the sign of C_Q means little. Q is 2.85783 for ²H, −25.58 for ¹⁷O, 772 for ¹¹⁵In, 107 for ⁷¹Ga and 122 for ⁶⁷Zn, in mb (Pyykkö, Mol. Phys. 116, 1328, 2018), the last good to 8%. The cores are frozen, so their polarisation is left out. The atoms described are any H, any hydroxyl's O, the nearest metal to any H on metal and, where electrons are trapped, the nearby metal or pair of metals whose spheres gain most s electrons in r²SCAN. Beside an H, those must also match the metals that hold the electrons in our DFT code. If that leaves no O or no metal, the most changed one is added, which is that within 4 Å whose 1s level the defect moves most, up or down. In, Ga and Zn count as bonded to O within 2.65, 2.35 and 2.5 Å, and to H within 2.45, 2.2 and 2.25, and H to O within 1.3.", "film's_making": "The film is modelled by 8 cubic, periodic and stoichiometric cells of 162 atoms, with no surface and no hydrogen of their own. A learned potential cooled each from a melt, at 10 K/ps from 1,900 to 700 K, at no pressure. r²SCAN relaxed the cells to zero pressure, though a cube keeps a shear stress of about 1 GPa, and aged them: it put a vacancy (neutral, and +2) or a proton at each O, or a hydride beside each metal atom, relaxed, undid that and relaxed again, and kept any form that was over 0.04 eV lower with no O–O or metal–metal bond. A wider search can still find lower ones. A sputtered or ALD film isn't made so, and its structure may differ.", "known_errors": "Against PySCF's r²SCAN with all electrons in 11 small molecules, the gradients at In, Ga and Zn were on average 10 to 12% too small with the usual potentials, and 2 to 4% with semicore ones, which free the next s and p shells. With either they were about 4% too small at O, and 3% too large at H. In four cells of amorphous InGaZnO₄, semicore potentials raised In's by 10%, Ga's by 9% and Zn's by 4%. No value here is corrected for that. In five defects' cells with the usual potentials, a cutoff of 600 eV or four k-points moved an element's in r²SCAN by under 1% on average. No larger cell was tried, and no second code has repeated a film.", "lab_check": "Against seven measured couplings of Zn, Ga and O in crystalline oxides and hydroxides, r²SCAN's median miss was 20%, which misses our bar of 15%, LAK's 20% and HSE06's 18%. r²SCAN's were 20 to 26% too small at three Ga, 43% at the one Zn, and up to 17% too large at three O. With semicore potentials, which we tried afterwards, its median miss was 18%. We found none at In or H, or in a film.", "series": "Quadrupole couplings: added H atoms in amorphous Ga–Zn oxide (Ga:Zn = 1:1)", "cell": {"name": "cell 7, site 116", "atoms_with_no_defect": "Ga36 Zn36 O90", "side_Å": 12.69, "film's_density_g/cm³": 5.17}, "charge": "−1", "hydrogen_is": "H on metal", "atoms_within_4_Å_of_the_defect_or_described_below,_by_their_numbers_in_this_cell,_xyz_in_Å": "H 162: 0.00 0.00 0.00; Ga 35: 0.28 -1.14 -1.04; Zn 46: -1.59 1.11 0.77; O 128: -2.28 -0.70 0.82; O 72: -0.66 0.67 2.49; O 126: 0.51 -0.13 -2.63; O 155: 1.97 -1.85 -0.64; O 127: -1.15 2.54 -0.55; O 99: -0.71 -2.67 -0.93; O 116: 1.97 2.03 -0.80; Ga 19: -1.20 -1.19 2.41; Zn 45: 2.19 -1.55 1.30; O 93: 0.55 -2.02 2.19; O 157: 2.36 0.41 1.87; Zn 60: 2.27 0.76 -2.31; Ga 18: 1.00 1.28 2.96; Ga 9: 0.55 3.18 -1.07; Ga 8: 2.79 1.92 0.83; Zn 51: -2.65 -2.30 -0.43; O 123: 1.41 2.79 1.97; O 87: -3.09 -1.21 -2.05; Zn 54: -2.28 2.44 -2.20", "about_this_form": ["This form came from a search for H on metal, which usually isn't the lowest at this charge: in r²SCAN a hydroxyl beside a metal–metal bond is often lower."], "nuclei": [{"nucleus": "²H of atom 162", "is": "an H on metal", "neighbours_(and_how_many_O_each_metal_has)": "Ga at 1.56 Å (3 O), Zn at 2.09 Å (4 O); nearest O at 2.52 and 2.67 Å", "C_Q_MHz": {"r²SCAN": 0.082, "LAK": 0.085, "HSE06": 0.083}, "η": {"r²SCAN": 0.06, "LAK": 0.05, "HSE06": 0.06}}, {"nucleus": "¹⁷O of atom 128", "is": "the most changed O within 4 Å", "neighbours_(and_how_many_O_each_metal_has)": "Zn at 1.94 Å (4 O), Ga at 1.98 Å (6 O), Zn at 2.07 Å (5 O), Ga at 2.11 Å (5 O)", "from_the_defect_Å": 2.52, "in_the_perfect_film": "Ga at 1.88 Å (4 O), Zn at 1.97 Å (4 O), Ga at 2.00 Å (6 O)", "moved_from_there_Å": 1.21, "in_the_perfect_film_in_r²SCAN": {"C_Q_MHz": 4.08, "η": 0.83}, "C_Q_MHz": {"r²SCAN": 2.57, "LAK": 2.45, "HSE06": 2.6}, "η": {"r²SCAN": 0.31, "LAK": 0.37, "HSE06": 0.28}}, {"nucleus": "⁷¹Ga of atom 35", "is": "the nearest metal to an H on metal", "neighbours": "O at 1.83, 1.88 and 1.90 Å; H at 1.56 Å; nearest metal Zn at 3.03 Å", "from_the_defect_Å": 1.56, "in_the_perfect_film": "O at 1.83, 1.87, 1.88 and 1.89 Å; nearest metal Zn at 3.03 Å", "moved_from_there_Å": 0.3, "in_the_perfect_film_in_r²SCAN": {"C_Q_MHz": 14.9, "η": 0.58}, "C_Q_MHz": {"r²SCAN": -20.8, "LAK": -20.7, "HSE06": -21.2}, "η": {"r²SCAN": 0.38, "LAK": 0.38, "HSE06": 0.4}}], "other_atoms_within_4_Å": {"columns": "the atom (and its neighbours), its distance from the defect in Å, C_Q in MHz in the perfect film in r²SCAN, the same here in r²SCAN, LAK and HSE06, and η here in r²SCAN", "rows": ["Zn 46 (4 O and 1 H, was 4 O) 2.09 25.7 -21.3 -21.7 -22.3 0.52", "O 72 (Ga2Zn2) 2.67 2.85 -3.14 -2.98 -3.31 0.95", "O 126 (Ga2Zn) 2.68 6.23 6.34 5.98 6.51 0.46", "O 155 (Ga2Zn) 2.78 6.41 5.97 5.62 6.14 0.41", "O 127 (GaZn3) 2.84 2.34 2.41 2.26 2.49 0.72", "O 99 (Ga2Zn) 2.92 -4.37 -4.94 -4.67 -5.15 0.94", "O 116 (Ga2Zn) 2.94 5.54 5.72 5.27 5.93 0.57", "Ga 19 (6 O) 2.95 13.6 13.5 13.6 13.9 0.46", "Zn 45 (4 O) 2.98 17.1 16.5 16.7 16.8 0.11", "O 93 (Ga2Zn) 3.03 4.58 4.97 4.61 5.19 0.29", "O 157 (Ga2Zn2) 3.04 2.63 2.78 2.60 2.93 0.33", "Zn 60 (4 O) 3.32 9.7 9.2 9.4 9.5 0.62", "Ga 18 (4 O) 3.38 22.7 21.3 21.5 22.0 0.73", "Ga 9 (4 O) 3.40 7.3 7.9 7.9 8.4 0.65", "Ga 8 (5 O) 3.49 22.9 19.7 20.0 20.4 0.21", "Zn 51 (5 O, was 4 O) 3.54 -18.5 14.9 15.3 14.9 0.61", "O 123 (Ga3) 3.69 4.03 4.33 4.02 4.54 0.65", "O 87 (GaZn2) 3.90 4.16 -4.09 -3.84 -4.28 0.88", "Zn 54 (4 O) 4.00 -7.6 7.5 7.6 7.6 0.89"]}, "run_times": ["r²SCAN ground state, with core levels and field gradients, in VASP, 2 runs (162 to 163 atoms): 387 to 645 s each on 16 vCPUs (AMD EPYC, Intel Xeon).", "LAK ground state, with core levels and field gradients, in VASP (163 atoms): 831 s on 16 vCPUs (AMD EPYC).", "HSE06 ground state, with core levels and field gradients, in VASP (163 atoms): 3,879 s on 16 vCPUs (AMD EPYC)."]}